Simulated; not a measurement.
{"formula": "CaMnFeF6", "space_group": "P4_2nm", "property": "electric field gradients and quadrupole couplings", "method": {"name": "r²SCAN+U (U = 1.7 eV on Mn and 2.5 eV on Fe)", "program": "dft", "known_error": "In our tests on 74 crystals, none a known magnet or with a U, 83 quadrupole couplings lay typically 10% from the measured ones, but small ones can be far off, and in four salts with nearly degenerate d orbitals Fe's Mössbauer splittings were mostly 1.6 to 3 times too large."}, "notes": ["The gradients are for atoms at rest. Vzz is the tensor's principal value of largest size. A coupling is the size of eQVzz/h, for the isotope's tabulated quadrupole moment Q (Stone, IAEA, INDC(NDS)-0833, 2021). A site's number counts its element's sites in the structure's order.", "The gradients are those of the magnetic state, whose order, uneven filling of the orbitals or slight distortion can give a site a gradient or an asymmetry that the structure's symmetry forbids. Where it makes a site's atoms differ, the largest is given. An NQR line leaves out the hyperfine field of that order, which would split it.", "The remaining notes are on the crystal's structure and ground state.", "In our tests on five chlorides and bromides, the gap in r²SCAN with a U was up to 1.5 eV too narrow. We have tested no fluoride, whose gap may be several eV too narrow.", "r²SCAN+U can choose the wrong magnetic order, or give one to a crystal that really has none."], "caution": "Some of these results are doubtful; see the notes after them.", "values": {"sites": {"Ca": {"Vzz_1e21_V_per_m2": 2.71, "asymmetry": 0.29, "isotope": "43Ca", "quadrupole_coupling_size_MHz": 2.67, "highest_NQR_line_MHz": 0.568}, "Mn": {"Vzz_1e21_V_per_m2": 3.02, "asymmetry": 0.42, "Vzz_axis": "at right angles to c", "isotope": "55Mn", "quadrupole_coupling_size_MHz": 24.1, "highest_NQR_line_MHz": 7.0}, "Fe": {"Vzz_1e21_V_per_m2": 18.3, "asymmetry": 0.24}, "F1": {"Vzz_1e21_V_per_m2": 3.91, "asymmetry": 0.83}, "F2": {"Vzz_1e21_V_per_m2": 5.31, "asymmetry": 0.67}, "F3": {"Vzz_1e21_V_per_m2": 6.0, "asymmetry": 0.75}}}, "structure": {"cell": {"a": 4.931, "c": 10.138}, "sites": [["Ca", "2a", 0, 0, 0], ["Mn", "2a", 0, 0, 0.3331], ["Fe", "2a", 0, 0, 0.6672], ["F", "4c", 0.1837, 0.1837, 0.5013], ["F", "4c", 0.1999, 0.1999, 0.8256], ["F", "4c", 0.2082, 0.2082, 0.1736]], "relaxed_in": "r²SCAN+U (U = 1.7 eV on Mn and 2.5 eV on Fe)", "starting_structure": "a calculated one from the Alexandria database"}, "ground_state": {"method": "r²SCAN+U", "program": "dft", "energy_above_hull_meV_per_atom": 36, "magnetic_order": "ferrimagnetic"}, "notes_on_the_results": {"notes": ["By Löwdin's projections, Mn's d orbitals hold 5.18 electrons, and dxy + dx²−y² − (dxz + dyz)/2 − dz² is +0.02, with z along the axis of Vzz. These counts move charge from anions to cations, so they compare only between sites with like neighbours, and to about 0.03 electron. A positive imbalance makes Vzz more positive, but uneven p orbitals, which aren't counted, often outweigh it.", "Where the asymmetry is near 1, Vzz's sign and axis say little.", "The remaining notes are on the crystal's structure and ground state.", "The electrons with a U may settle in several states, and this is the lowest that a search found in this cell."]}, "run_times": {"this_property": ["r²SCAN+U single point with electric field gradients (18 atoms, 192 k-points, spin-polarised): 31 s on 16 vCPUs (AMD EPYC).", "r²SCAN+U single point (18 atoms, 192 k-points, spin-polarised): 39 s on 16 vCPUs (AMD EPYC).", "Together these used 19 vCPU-minutes."]}}